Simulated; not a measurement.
{"formula": "Ca6Te5", "space_group": "C2/m", "property": "dielectric response", "method": {"name": "r²SCAN perturbation theory for the field, and r²SCAN+rVV10 finite displacements for the vibrations, at 0 K", "program": "dft", "known_error": "In our tests against measurements, in r²SCAN, electronic permittivities of main-group and closed-shell compounds were typically 4% too high (65 crystals), and static ones under 20 were 4% off (85, mostly measured at room temperature)."}, "notes": ["In our tests on crystals that have gaps under 1.5 eV and no Pb or Bi, the electronic permittivity was up to 40% off.", "The indices and the reflectance, at normal incidence, hold well below the gap and above the vibrations, and the polarisability is by Clausius and Mossotti's relation. A single permittivity is a mean over directions, and the single index and the reflectance follow from the mean electronic permittivity. The principal indices are listed lowest first, and the birefringence is their spread.", "Tensors have x along a and y in the plane of a and b, and a Born tensor is that of the atom at its site's listed position, with a row for each direction of the field. An element's sites are numbered in the structure's order.", "The listed frequencies are harmonic, at Γ and transverse, with each degenerate set given once. Stability away from Γ wasn't calculated.", "The values leave out spin–orbit coupling."], "caution": "Some of these results are doubtful; see the notes after them.", "structure": {"cell": {"a": 7.691, "b": 13.314, "c": 7.692, "beta": 109.52}, "sites": [["Ca", "4i", 0.2582, 0, 0.7465], ["Ca", "8j", 0.2432, 0.3382, 0.7445], ["Te", "2a", 0, 0, 0], ["Te", "4g", 0, 0.331, 0], ["Te", "4h", 0, 0.1664, 0.5]], "relaxed_in": "r²SCAN+rVV10", "starting_structure": "a calculated one from the Alexandria database"}, "values": {"static_permittivity": 14.1, "electronic_permittivity": 8.3, "ionic_permittivity": 5.81, "refractive_index": 2.88, "principal_refractive_indices": [2.866, 2.873, 2.904], "birefringence": 0.038, "reflectance_below_the_gap": 0.235, "electronic_polarisability_Å3_per_formula_unit": 62.8, "static_permittivity_tensor": [[14.3, 0, 0], [0, 14.0, 0], [0, 0, 14.0]], "electronic_permittivity_tensor": [[8.37, 0, 0.1], [0, 8.26, 0], [0.1, 0, 8.27]], "born_charges_e": [{"site": "Ca1", "mean": 2.1, "tensor": [[2.17, 0, -0.06], [0, 2.01, 0], [-0.06, 0, 2.13]]}, {"site": "Ca2", "mean": 2.16, "tensor": [[2.13, 0.01, 0.02], [-0.17, 2.21, -0.04], [0.02, -0.06, 2.15]]}, {"site": "Te1", "mean": -2.54, "tensor": [[-2.6, 0, -0.46], [0, -2.17, 0], [-0.44, 0, -2.84]]}, {"site": "Te2", "mean": -2.5, "tensor": [[-2.24, 0, 0.22], [0, -2.43, 0], [0.22, 0, -2.84]]}, {"site": "Te3", "mean": -2.66, "tensor": [[-2.89, 0, 0.02], [0, -2.91, 0], [0.02, 0, -2.17]]}], "infrared_active_frequencies_cm-1": [70, 81, 83, 94, 100, 108, 124, 130, 130, 165, 172, 179, 181, 188, 195], "permittivity_that_each_adds": [0.26, 0.12, 0.14, 0.09, 0.0, 0.1, 0.7, 0.89, 1.0, 0.31, 0.53, 0.66, 0.77, 0.24, 0.0], "other_optical_frequencies_cm-1": [70, 74, 76, 84, 101, 103, 117, 118, 149, 159, 163, 176, 185, 193, 221], "highest_polar_longitudinal_frequency_cm-1": 211}, "ground_state": {"method": "r²SCAN+rVV10", "program": "dft", "energy_above_hull_meV_per_atom": 68, "magnetic_order": "none"}, "notes_on_the_results": {"notes": ["The least direct gap is only 0.56 eV in r²SCAN+rVV10, whose gaps are usually too narrow, so the electronic permittivity and the figures that grow with it may be too large. In our tests r²SCAN's ε∞ was 7% above measurement in GaAs, but 29% in Cu₂O, whose band edge has d states.", "Of the 5.81 that the ions add to the mean permittivity, 1.00 comes from the vibration at 130 cm⁻¹ (kinetic energy 76% Ca and 24% Te), 0.89 from that at 130 cm⁻¹ (60% Ca and 40% Te) and 0.77 from that at 181 cm⁻¹ (78% Ca and 22% Te). The lowest vibration that adds 0.1 or more is at 70 cm⁻¹ (75% Te and 25% Ca), and adds 0.26. The polar vibrations' mean frequency, weighted by what each adds and taken over inverse squares, is 129 cm⁻¹.", "The lowest optical vibration's kinetic energy is 68% Te and 32% Ca, and the highest one's 99% Ca.", "The structure's symmetry forbids piezoelectricity.", "The remaining notes are on the crystal's structure and ground state.", "In r²SCAN+rVV10, a gap as narrow as this crystal's is often half the real one, or less."]}, "run_times": {"this_property": ["r²SCAN+rVV10 finite-difference Γ-point phonons with their ground state (11 atoms, 96 k-points): 3.6 min on 16 vCPUs (Intel Xeon).", "r²SCAN DFPT permittivity and Born charges with their ground state (11 atoms, 96 k-points, further k-points of its own for the field's response): 1.9 min on 16 vCPUs (Intel Xeon).", "Together these used 88 vCPU-minutes."]}}